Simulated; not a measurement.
{"series": "SiIOCH3* → CH3O* + SiI*, on the clean faces of conductors", "what_changes": "the face", "about": "These values are gathered from the members' own records, and the series may have further members that aren't given here. A pair of members is compared in the methods that have both. The methods disagree on it if two put it in opposite orders, each by more than any stated margin, and it's otherwise too close to tell if one is within that margin. Signs are counted likewise. A percentage is null where the mean size is within the margin. Agreement between methods doesn't show that they're right.", "quantities": [{"quantity": "the reaction's energy, in eV", "methods_and_checks": ["Plane-wave PAW DFT. rev-vdW-DF2 made the structures and vibrations, from starts that learned potentials proposed, and r²SCAN+rVV10, optB88-vdW and RPBE are single points on those structures. optB88-vdW is close kin to rev-vdW-DF2, so their agreement shows little, and RPBE has no dispersion, so it binds large fragments too weakly. A star marks what is adsorbed. Each fragment is alone in its cell on a clean face, where a film that grows is crowded and rough. Energies are electronic, with no zero-point energy unless they say so. Against 9 binding energies of H, O and small molecules on Ru, Rh and Ir, derived from measurements, the mean absolute error was 0.33 eV (29% of the mean size) in rev-vdW-DF2, 0.49 (43%) in r²SCAN+rVV10, 0.33 (29%) in optB88-vdW and 0.29 (25%) in RPBE. In rev-vdW-DF2, all of them were too strong. RPBE's error is mostly that of NH₃ and two alkanes, which it binds too weakly or not at all. In rev-vdW-DF2, 7 differences between them of over 0.2 eV (0.61 on average) were 25% off, and 100% had the right sign. So rev-vdW-DF2 missed our pass mark (0.2 eV and 25%, with differences under 50% off and 85% right in sign). Trends between faces are barely tested. No measured case had a halogen, a precursor or a large ligand, or was on Mo or a compound."], "members": [{"member": "HfSi(210)", "rev-vdW-DF2": 0.06, "r²SCAN+rVV10": 0.12, "optB88-vdW": 0.03, "RPBE": -0.21}, {"member": "NbSi₂(10-12)", "note": "SiIOCH3* moves an atom of the slab by 1.08 Å, so it doesn't simply lie on the face as that was cut. SiI* has a pose 0.26 eV lower in rev-vdW-DF2 that counts as broken, though its Si–I distance is only 3.29 Å, so its energy depends on where a bond is taken to end.", "rev-vdW-DF2": -0.71, "r²SCAN+rVV10": -0.83, "optB88-vdW": -0.64, "RPBE": -0.84}, {"member": "TaSi₂(10-12)", "note": "SiIOCH3* has a pose 0.47 eV lower in rev-vdW-DF2 that counts as broken, though its Si–I distance is only 3.41 Å, so its energy depends on where a bond is taken to end.", "rev-vdW-DF2": -0.53, "r²SCAN+rVV10": -0.64, "optB88-vdW": -0.53, "RPBE": -0.59}, {"member": "ZrSi₂(021)", "rev-vdW-DF2": -0.79, "r²SCAN+rVV10": -0.8, "optB88-vdW": -0.71, "RPBE": -0.71}], "agreement": {"margin": 0.05, "all methods but RPBE": {"on_each_member's_sign": {"agree": 3, "disagree": 0, "too_close_to_tell": 1}, "on_each_pair's_order": {"agree": 5, "disagree": 0, "too_close_to_tell": 1}}, "all methods": {"on_each_member's_sign": {"agree": 3, "disagree": 1}, "on_each_pair's_order": {"agree": 5, "disagree": 1}}, "r²SCAN+rVV10 against rev-vdW-DF2": {"on_each_member's_sign": {"agree": 4, "disagree": 0}, "on_each_pair's_order": {"agree": 5, "disagree": 0, "too_close_to_tell": 1}, "mean_difference": -0.045, "mean_absolute_difference_as_percent_of_the_mean_size": 14.4, "mean_absolute_difference_in_changes_between_members_as_percent_of_their_mean_size": 23.4}, "optB88-vdW against rev-vdW-DF2": {"on_each_member's_sign": {"agree": 3, "disagree": 0, "too_close_to_tell": 1}, "on_each_pair's_order": {"agree": 6, "disagree": 0}, "mean_difference": 0.03, "mean_absolute_difference_as_percent_of_the_mean_size": 8.6, "mean_absolute_difference_in_changes_between_members_as_percent_of_their_mean_size": 14.7}, "RPBE against rev-vdW-DF2": {"on_each_member's_sign": {"agree": 3, "disagree": 1}, "on_each_pair's_order": {"agree": 5, "disagree": 1}, "mean_difference": -0.095, "mean_absolute_difference_as_percent_of_the_mean_size": 25.8, "mean_absolute_difference_in_changes_between_members_as_percent_of_their_mean_size": 41.0}}}, {"quantity": "the barrier, as the rise from the reactants to the highest of them, the top and the products, in eV", "methods_and_checks": ["Plane-wave PAW DFT. rev-vdW-DF2 made the structures and vibrations, from starts that learned potentials proposed, and r²SCAN+rVV10, optB88-vdW and RPBE are single points on those structures. optB88-vdW is close kin to rev-vdW-DF2, so their agreement shows little, and RPBE has no dispersion, so it binds large fragments too weakly. A star marks what is adsorbed. Each fragment is alone in its cell on a clean face, where a film that grows is crowded and rough. Energies are electronic, with no zero-point energy unless they say so. Against 15 barriers of small molecules on Ru, Rh, Ir and NiAl, derived from measurements (three are those of functionals that match molecular beams, one of them RPBE), the mean absolute error was 0.41 eV (46% of the mean size) in rev-vdW-DF2, 0.50 (55%) in r²SCAN+rVV10, 0.35 (39%) in optB88-vdW and 0.16 (18%) in RPBE. On average rev-vdW-DF2 put the 7 from the gas 0.56 eV (77%) too low, the 5 splittings on the surface 0.29 eV (31%) too low and the 3 recombinations 0.28 eV (22%) too high. In rev-vdW-DF2, 29 differences between them of over 0.2 eV (0.87 on average) were 58% off, and 86% had the right sign. So rev-vdW-DF2 missed our pass mark (0.2 eV and 25%, with differences under 50% off and 85% right in sign). RPBE met it. Trends between faces are barely tested. No measured case had a halogen, a precursor or a large ligand, or was on Mo or a silicide."], "members": [{"member": "HfSi(210)", "rev-vdW-DF2": 0.56, "r²SCAN+rVV10": 0.71, "optB88-vdW": 0.54, "RPBE": 0.5}, {"member": "NbSi₂(10-12)", "note": "SiIOCH3* moves an atom of the slab by 1.08 Å, so it doesn't simply lie on the face as that was cut. SiI* has a pose 0.26 eV lower in rev-vdW-DF2 that counts as broken, though its Si–I distance is only 3.29 Å, so its energy depends on where a bond is taken to end. ", "rev-vdW-DF2": 0.04, "r²SCAN+rVV10": 0.06, "optB88-vdW": 0.12, "RPBE": 0.02}, {"member": "TaSi₂(10-12)", "note": "SiIOCH3* has a pose 0.47 eV lower in rev-vdW-DF2 that counts as broken, though its Si–I distance is only 3.41 Å, so its energy depends on where a bond is taken to end.", "rev-vdW-DF2": 0.03, "r²SCAN+rVV10": 0.04, "optB88-vdW": 0.02, "RPBE": 0.0}, {"member": "ZrSi₂(021)", "rev-vdW-DF2": 0.54, "r²SCAN+rVV10": 0.75, "optB88-vdW": 0.58, "RPBE": 0.81}], "agreement": {"margin": 0.05, "all methods but RPBE": {"on_each_member's_sign": {"agree": 2, "disagree": 0, "too_close_to_tell": 2}, "on_each_pair's_order": {"agree": 4, "disagree": 0, "too_close_to_tell": 2}}, "all methods": {"on_each_member's_sign": {"agree": 2, "disagree": 0, "too_close_to_tell": 2}, "on_each_pair's_order": {"agree": 4, "disagree": 0, "too_close_to_tell": 2}}, "r²SCAN+rVV10 against rev-vdW-DF2": {"on_each_member's_sign": {"agree": 2, "disagree": 0, "too_close_to_tell": 2}, "on_each_pair's_order": {"agree": 4, "disagree": 0, "too_close_to_tell": 2}, "mean_difference": 0.0975, "mean_absolute_difference_as_percent_of_the_mean_size": 33.3, "mean_absolute_difference_in_changes_between_members_as_percent_of_their_mean_size": 34.9}, "optB88-vdW against rev-vdW-DF2": {"on_each_member's_sign": {"agree": 2, "disagree": 0, "too_close_to_tell": 2}, "on_each_pair's_order": {"agree": 4, "disagree": 0, "too_close_to_tell": 2}, "mean_difference": 0.0225, "mean_absolute_difference_as_percent_of_the_mean_size": 12.8, "mean_absolute_difference_in_changes_between_members_as_percent_of_their_mean_size": 16.7}, "RPBE against rev-vdW-DF2": {"on_each_member's_sign": {"agree": 2, "disagree": 0, "too_close_to_tell": 2}, "on_each_pair's_order": {"agree": 4, "disagree": 0, "too_close_to_tell": 2}, "mean_difference": 0.04, "mean_absolute_difference_as_percent_of_the_mean_size": 32.5, "mean_absolute_difference_in_changes_between_members_as_percent_of_their_mean_size": 47.8}}}]}